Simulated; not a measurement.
{"subject": "Diffusion of the N interstitial along the Σ13 (320)[001] symmetric tilt boundary of TiN (rock salt)", "series": ["Interstitials diffusing along the Σ13 (320)[001] symmetric tilt boundary of TiN (rock salt), in which the moving element changes", "Diffusion of the N interstitial along grain boundaries of TiN (rock salt), in which the boundary changes"], "method": "Plane-wave PAW r²SCAN, at a cutoff of 510 eV, with no spin–orbit coupling, zero-point energy, tunnelling or entropy. The periodic cell has 252 sites and one defect, 9.9 Å from its images. Its size is fixed, as are the atoms at its second boundary, 12.8 Å away. The perfect crystal's cell has 128 sites, and meshes that are about as dense. A learned potential proposed the defect's forms and the hops between them, some of several atoms at once, within about 4.5 Å of the boundary. An optimiser of ours then relaxed on r²SCAN's forces the forms that might be lowest, and the forms and saddles of the lowest routes, aiming at 0.03 eV/Å, on 4 k-points and with a Gaussian smearing of 0.25 eV. Those runs had no spin. Hops in which atoms pass from site to site in a ring round the cell were left out. Each relaxed hop was traced from end to end, in steps that move no atom by more than about 1 Å, so a short one may have no points but its ends and its top. No frequencies were calculated. Each energy is a single point on 23 k-points, with a search for lower electronic states, extrapolated from a smearing of 0.15 eV. There the program solves a few k-points and interpolates to the rest, and the search's trials take a coarser mesh. The other methods are such single points on r²SCAN's deciding structures, on 23 k-points, scaled to their own volume of TiN: PBEsol (480 eV, lengths × 0.9931) and RPBE (480 eV, lengths × 1.01). Lengths, charges and moments are r²SCAN's. A route is a chain of hops that carries the defect on without end, at least partly along the named direction, and its migration barrier is its highest point over that defect's lowest form. Of the host's atoms only N was sent from site to site, so forms and routes with antisites weren't sought, though any that turned up count. They could raise or lower the barrier. The clean boundary has the crystal's composition, and a strongly bound defect may mean that a real one doesn't. Each migration barrier counts from the lowest state in its own cell, so where the boundary binds the mover it can have a higher one than the crystal and still carry more.", "known_errors": "In random cases without a gap, a second search, twice as hard and on another potential, changed the easiest direction's value by 0.03 eV on average (2% of the mean value), and by over 0.1 eV in 4 of 32, and the other direction's by 0.02 eV on average (1% of the mean value), and by over 0.1 eV in 3 of 32. In tests, mostly of metals' grain boundaries, a new search in a cell of about twice the area changed the easiest direction's value by 0.15 eV on average (8% of the mean value), and by over 0.1 eV in 7 of 12, and the other direction's by 0.13 eV on average (6% of the mean value), and by over 0.1 eV in 3 of 11. One ordered boundary or interface at 0 K isn't a real one, which is more disordered and has many routes.", "lab_check": "Too few measurements could be compared to pass or fail our migration barriers in conducting compounds. The mean error of r²SCAN was 1.56 eV for 3 loosely measured activation energies of guests in films of TiN (205% of their size, with all of ours too high). Such measurements disagree widely, and a film may have open gaps between its grains.", "clean_boundary": {"method": "r²SCAN", "crystal": "rock salt", "sigma": 13, "disorientation_deg": 22.62, "energy_J_m2": 2.097, "excess_volume_A": 0.46, "work_of_separation_J_m2": 2.26, "roomiest_hole_radius_A": 2.15, "roomiest_hole_radius_in_the_bulk_A": 1.83, "repeat_in_coincidence_cells": 1, "found_by": "A search of 489 trials on interatomic potentials, ranked by the learned PET-MAD, varied the grains' slide, the boundary's number of atoms and its repeat, at the crystal's composition. r²SCAN relaxed the lowest candidates, and this is the lowest of those that ended soundly, or the simplest that ties with it."}, "doubts": ["Some of these results are doubtful; see the notes after them."], "in_the_perfect_crystal": [{"defect": "the N interstitial", "searched": {"PET-MAD": {"starts": 35, "forms": 3, "paths": 204}, "r²SCAN": {"forms": 3, "paths": 4, "further_tops_looked_at": 3}}, "forms": [{"form": "A", "N_atom_farthest_off_a_site": {"neighbours_A": {"N": [1.34]}, "next_atom_beyond_those_A": 1.93, "Voronoi_volume_A3": 7.8, "from_the_nearest_N_site_A": 0.67, "Bader_charge_e": -1.05}, "over_the_lowest_form_eV": {"r²SCAN": 0.0}}, {"form": "B", "N_atom_farthest_off_a_site": {"neighbours_A": {"N": [1.34]}, "next_atom_beyond_those_A": 1.93, "Voronoi_volume_A3": 7.8, "from_the_nearest_N_site_A": 0.67, "Bader_charge_e": -1.05}, "over_the_lowest_form_eV": {"r²SCAN": 0.0}}, {"form": "C", "N_atom_farthest_off_a_site": {"neighbours_A": {"Ti": [1.86, 1.86, 1.86, 1.87], "N": [2.14, 2.14, 2.14, 2.14]}, "next_atom_beyond_those_A": 3.5, "Voronoi_volume_A3": 6.8, "from_the_nearest_N_site_A": 1.83, "Bader_charge_e": -1.23}, "host_atoms_well_off_their_sites": 1, "over_the_lowest_form_eV": {"r²SCAN": 0.64}}], "main_hops": [{"hop": 1, "between_forms": ["B", "C"], "atoms_that_move_A": [["N", 1.34]], "N_at_the_top": {"neighbours_A": {"N": [1.69, 2.25, 2.25, 2.25], "Ti": [1.87, 1.87, 1.87, 2.16]}, "next_atom_beyond_those_A": 3.2, "Voronoi_volume_A3": 6.9, "Bader_charge_e": -1.08}, "top_over_its_two_ends_eV": {"r²SCAN": [1.24, 0.6]}, "top_over_the_lowest_form_eV": {"r²SCAN": 1.24}}], "lowest_route_in_any_direction": {"hops_in_a_repeat": 2, "repeat_A": 3.0, "highest_hop": 1, "migration_barrier_eV": {"r²SCAN": 1.24, "PBEsol": 1.22, "RPBE": 1.18}}}], "at_the_boundary": [{"defect": "the N interstitial", "searched": {"PET-MAD": {"starts": 164, "forms": 58, "paths": 932}, "r²SCAN": {"forms": 15, "paths": 11, "further_tops_looked_at": 17}}, "forms": [{"form": "A", "N_atom_farthest_off_a_site": {"height_A": 0.14, "neighbours_A": {"Ti": [1.92, 1.92, 1.96, 1.96]}, "next_atom_beyond_those_A": 2.42, "Voronoi_volume_A3": 10.2, "from_the_nearest_N_site_A": 2.1, "Bader_charge_e": -1.49}, "host_atoms_well_off_their_sites": 2, "over_the_lowest_form_eV": {"r²SCAN": 0.0}}, {"form": "B", "N_atom_farthest_off_a_site": {"height_A": 0.14, "neighbours_A": {"Ti": [1.81, 1.88, 1.91]}, "next_atom_beyond_those_A": 2.4, "Voronoi_volume_A3": 11.2, "from_the_nearest_N_site_A": 2.1, "Bader_charge_e": -1.37}, "host_atoms_well_off_their_sites": 1, "over_the_lowest_form_eV": {"r²SCAN": 0.06}}, {"form": "C", "N_atom_farthest_off_a_site": {"height_A": 0.11, "neighbours_A": {"Ti": [1.87, 1.93, 1.95, 2.05]}, "next_atom_beyond_those_A": 2.35, "Voronoi_volume_A3": 10.1, "from_the_nearest_N_site_A": 2.08, "Bader_charge_e": -1.46}, "host_atoms_well_off_their_sites": 2, "over_the_lowest_form_eV": {"r²SCAN": 0.1}}, {"form": "D", "N_atom_farthest_off_a_site": {"height_A": 0.3, "neighbours_A": {"Ti": [1.96, 2.04, 2.05, 2.08, 2.19], "N": [2.45, 2.51, 2.52, 2.56, 2.57]}, "next_atom_beyond_those_A": 3.07, "Voronoi_volume_A3": 9.5, "from_the_nearest_N_site_A": 2.24, "Bader_charge_e": -1.52}, "host_atoms_well_off_their_sites": 2, "over_the_lowest_form_eV": {"r²SCAN": 0.15}}, {"form": "E", "N_atom_farthest_off_a_site": {"height_A": 0.03, "neighbours_A": {"Ti": [1.89, 1.94, 2.04, 2.22, 2.22], "N": [2.27]}, "next_atom_beyond_those_A": 2.67, "Voronoi_volume_A3": 9.6, "from_the_nearest_N_site_A": 1.97, "Bader_charge_e": -1.52}, "host_atoms_well_off_their_sites": 3, "over_the_lowest_form_eV": {"r²SCAN": 0.34}}, {"form": "F", "N_atom_farthest_off_a_site": {"height_A": 0.3, "neighbours_A": {"Ti": [1.91, 2.09, 2.12, 2.18, 2.18]}, "next_atom_beyond_those_A": 2.54, "Voronoi_volume_A3": 10.0, "from_the_nearest_N_site_A": 2.05, "Bader_charge_e": -1.57}, "host_atoms_well_off_their_sites": 2, "over_the_lowest_form_eV": {"r²SCAN": 0.98}}, {"form": "G", "N_atom_farthest_off_a_site": {"height_A": 0.3, "neighbours_A": {"N": [1.38]}, "next_atom_beyond_those_A": 2.01, "Voronoi_volume_A3": 10.1, "from_the_nearest_N_site_A": 0.92, "Bader_charge_e": -1.07}, "host_atoms_well_off_their_sites": 1, "over_the_lowest_form_eV": {"r²SCAN": 1.04}}, {"form": "H", "N_atom_farthest_off_a_site": {"height_A": 0.68, "neighbours_A": {"N": [1.41]}, "next_atom_beyond_those_A": 2.01, "Voronoi_volume_A3": 10.6, "from_the_nearest_N_site_A": 1.33, "Bader_charge_e": -0.99}, "host_atoms_well_off_their_sites": 1, "over_the_lowest_form_eV": {"r²SCAN": 1.36}}, {"form": "I", "N_atom_farthest_off_a_site": {"height_A": 0.46, "neighbours_A": {"Ti": [1.9, 1.92, 1.99]}, "next_atom_beyond_those_A": 2.33, "Voronoi_volume_A3": 10.9, "from_the_nearest_N_site_A": 2.21, "Bader_charge_e": -1.48}, "host_atoms_well_off_their_sites": 2, "over_the_lowest_form_eV": {"r²SCAN": 3.26}}, {"form": "J", "N_atom_farthest_off_a_site": {"height_A": 0.46, "neighbours_A": {"Ti": [1.9, 1.92, 1.99]}, "next_atom_beyond_those_A": 2.32, "Voronoi_volume_A3": 11.0, "from_the_nearest_N_site_A": 2.21, "Bader_charge_e": -1.48}, "host_atoms_well_off_their_sites": 2, "over_the_lowest_form_eV": {"r²SCAN": 3.93}}], "main_hops": [{"hop": 1, "between_forms": ["B", "D"], "atoms_that_move_A": [["Ti", 1.0]], "Ti_at_the_top": {"height_A": 1.75, "neighbours_A": {"N": [1.97, 2.09, 2.14, 2.22, 2.3, 2.47]}, "next_atom_beyond_those_A": 2.71, "Voronoi_volume_A3": 10.7, "Bader_charge_e": 1.86}, "top_over_its_two_ends_eV": {"r²SCAN": [0.48, 0.39]}, "top_over_the_lowest_form_eV": {"r²SCAN": 0.54}}, {"hop": 2, "between_forms": ["D", "F"], "atoms_that_move_A": [["N", 2.11]], "N_at_the_top": {"height_A": 0.21, "neighbours_A": {"Ti": [1.87, 1.95, 2.01]}, "next_atom_beyond_those_A": 2.51, "Voronoi_volume_A3": 11.5, "Bader_charge_e": -1.52}, "top_over_its_two_ends_eV": {"r²SCAN": [1.52, 0.69]}, "top_over_the_lowest_form_eV": {"r²SCAN": 1.67}}, {"hop": 3, "between_forms": ["B", "G"], "atoms_that_move_A": [["N", 2.63]], "N_at_the_top": {"height_A": 0.46, "neighbours_A": {"Ti": [1.87, 1.89]}, "next_atom_beyond_those_A": 2.21, "Voronoi_volume_A3": 11.1, "Bader_charge_e": -1.32}, "top_over_its_two_ends_eV": {"r²SCAN": [2.06, 1.08]}, "top_over_the_lowest_form_eV": {"r²SCAN": 2.12}}, {"hop": 4, "between_forms": ["J", "I"], "atoms_that_move_A": [["Ti", 0.67]], "Ti_at_the_top": {"height_A": 0.06, "neighbours_A": {"N": [2.01, 2.08, 2.13, 2.31, 2.53]}, "next_atom_beyond_those_A": 2.82, "Voronoi_volume_A3": 12.7, "Bader_charge_e": 1.71}, "top": "Its higher end, as no barrier was found between the two.", "top_over_its_two_ends_eV": {"r²SCAN": [0.0, 0.67]}, "top_over_the_lowest_form_eV": {"r²SCAN": 3.93}}, {"hop": 5, "between_forms": ["I", "G"], "atoms_that_move_A": [["N", 2.32]], "N_at_the_top": {"height_A": 0.81, "neighbours_A": {"Ti": [1.87, 1.95, 2.16, 2.19], "N": [2.3]}, "next_atom_beyond_those_A": 2.57, "Voronoi_volume_A3": 11.1, "Bader_charge_e": -1.56}, "top_over_its_two_ends_eV": {"r²SCAN": [0.79, 3.01]}, "top_over_the_lowest_form_eV": {"r²SCAN": 4.05}}, {"hop": 6, "between_forms": ["B", "J"], "atoms_that_move_A": [["N", 2.91], ["N", 2.68], ["N", 1.28], ["Ti", 0.81]], "N_at_the_top": {"height_A": 1.89, "neighbours_A": {"Ti": [1.8, 1.82]}, "next_atom_beyond_those_A": 2.14, "Voronoi_volume_A3": 10.3, "Bader_charge_e": -1.55}, "top_over_its_two_ends_eV": {"r²SCAN": [5.52, 1.65]}, "top_over_the_lowest_form_eV": {"r²SCAN": 5.58}}], "lowest_route_along_[001]": {"hops_in_a_repeat": 4, "repeat_A": {"[001]": 4.23, "[2-30]": 0.0}, "highest_hop": 2, "migration_barrier_eV": {"r²SCAN": 1.67, "PBEsol": 1.63, "RPBE": 1.59}}, "lowest_route_along_[2-30]": {"hops_in_a_repeat": 4, "repeat_A": {"[001]": 2.12, "[2-30]": 7.63}, "highest_hop": 6, "migration_barrier_eV": {"r²SCAN": 5.58, "PBEsol": 5.5, "RPBE": 5.1}}}], "result": {"in the perfect crystal": {"migration_barrier_eV": {"r²SCAN": 1.24, "PBEsol": 1.22, "RPBE": 1.18}}, "along [001]": {"migration_barrier_eV": {"r²SCAN": 1.67, "PBEsol": 1.63, "RPBE": 1.59}}, "along [2-30]": {"migration_barrier_eV": {"r²SCAN": 5.58, "PBEsol": 5.5, "RPBE": 5.1}}, "segregation_energy_eV_negative_if_bound": {"r²SCAN": -4.82, "PBEsol": -4.34, "RPBE": -4.35}, "easiest_top_over_the_lowest_state_in_the_perfect_crystal_eV": {"r²SCAN": -3.14, "PBEsol": -2.71, "RPBE": -2.75}, "easiest_direction_less_the_perfect_crystal_eV": {"r²SCAN": 0.43, "PBEsol": 0.41, "RPBE": 0.41}, "agreement": "The methods agree on the sign. In r²SCAN, PBEsol and RPBE the migration barrier is higher along the boundary. They span 0.02 eV, or 5% of the largest.", "with_the_segregation_energy_counted": {"about": "That difference plus the segregation energy is the change in the activation energy of the flux that this defect carries, while it's dilute and in equilibrium with the perfect crystal. A strongly bound one soon fills its sites, and then gains less. Another defect may carry more.", "easiest_direction_less_the_perfect_crystal_eV": {"r²SCAN": -4.38, "PBEsol": -3.93, "RPBE": -3.93}, "agreement": "The methods agree on the sign. In r²SCAN, PBEsol and RPBE that flux has a lower activation energy along the boundary. They span 0.45 eV, or 10% of the largest."}, "log10_rates": {"about": "The common logarithm of (kT/h) exp(−E/kT), per second, with that migration barrier as E. The prefactor is assumed, and entropies and correlation are left out, so it may be off by a few powers of ten. It's for a defect that is already there.", "at_100_C": {"easiest direction": {"r²SCAN": -9.7, "PBEsol": -9.1, "RPBE": -8.6, "spread": 1.1}, "perfect crystal": {"r²SCAN": -3.9, "PBEsol": -3.6, "RPBE": -3.0, "spread": 0.9}}, "at_400_C": {"easiest direction": {"r²SCAN": 0.6, "PBEsol": 0.9, "RPBE": 1.2, "spread": 0.6}, "perfect crystal": {"r²SCAN": 3.9, "PBEsol": 4.0, "RPBE": 4.3, "spread": 0.4}}}}, "structures": {"of": "the N interstitial, at the boundary, relaxed in r²SCAN", "cell_A": [[6.3483, -7.6297, 0.0], [6.3483, 7.6297, 0.0], [0.0, 0.0, 25.5731]], "boundary_at_z_A": 12.79, "symbols": "Ti Ti Ti Ti Ti Ti Ti Ti Ti Ti Ti Ti Ti Ti Ti N N N N N N N N N N N N N N N N N N Ti Ti Ti Ti Ti Ti Ti Ti Ti Ti Ti Ti Ti Ti Ti Ti Ti Ti Ti Ti Ti Ti Ti Ti Ti Ti Ti Ti Ti Ti Ti Ti Ti Ti Ti Ti Ti Ti Ti Ti Ti Ti Ti Ti Ti Ti Ti Ti Ti Ti Ti Ti Ti Ti Ti Ti Ti Ti Ti Ti Ti Ti Ti Ti Ti Ti Ti Ti Ti Ti Ti Ti Ti Ti Ti Ti Ti Ti Ti Ti Ti Ti Ti Ti Ti Ti Ti Ti Ti Ti Ti Ti Ti Ti Ti Ti Ti Ti Ti Ti Ti Ti Ti Ti Ti Ti Ti Ti Ti Ti Ti N N N N N N N N N N N N N N N N N N N N N N N N N N N N N N N N N N N N N N N N N N N N N N N N N N N N N N N N N N N N N N N N N N N N N N N N N N N N N N N N N N N N N N N N N N N N N N N N N N N N N N N N N N N N N", "lowest_form_A": [[3.17, 1.77, 0.35], [-1.06, 4.66, 0.65], [1.06, 0.19, 1.71], [1.06, 3.33, 24.52], [1.06, 0.33, 24.52], [7.41, 1.77, 0.35], [3.17, 4.66, 0.65], [5.29, 0.19, 1.71], [5.29, 3.33, 24.52], [5.29, 0.33, 24.52], [11.64, 1.77, 0.35], [7.41, 4.66, 0.65], [9.52, 0.19, 1.71], [9.52, 3.33, 24.52], [9.52, 0.33, 24.52], [1.06, 1.81, 0.38], [1.06, 4.76, 0.58], [3.17, 0.18, 1.67], [-1.06, 6.21, 23.64], [3.17, 3.3, 24.41], [3.17, 0.32, 24.59], [5.29, 1.81, 0.38], [5.29, 4.76, 0.58], [7.41, 0.18, 1.67], [3.17, 6.21, 23.64], [7.41, 3.3, 24.41], [7.41, 0.32, 24.59], [9.52, 1.81, 0.38], [9.52, 4.76, 0.58], [11.64, 0.18, 1.67], [7.41, 6.21, 23.64], [11.64, 3.3, 24.41], [11.64, 0.32, 24.59], [1.06, 3.06, 2.0], [1.06, 5.94, 2.32], [3.17, 1.37, 3.3], [-1.06, 4.32, 3.72], [-1.07, 7.18, 4.42], [1.06, 2.5, 4.99], [1.05, 5.46, 5.51], [3.15, 0.76, 6.2], [3.15, 3.67, 6.75], [-1.06, 6.62, 7.29], [1.06, 1.91, 8.01], [1.05, 4.87, 8.5], [3.1, 0.17, 8.98], [3.12, 3.0, 9.8], [-1.06, 5.92, 10.23], [1.02, 1.1, 12.82], [1.05, 4.32, 11.59], [1.05, 7.26, 11.72], [-1.04, 5.87, 13.17], [3.26, 2.98, 13.54], [1.06, 7.48, 14.5], [1.07, 4.56, 14.8], [1.08, 1.66, 15.55], [-1.05, 6.3, 16.12], [3.21, 3.36, 16.57], [3.21, 0.47, 17.23], [1.07, 5.12, 17.79], [1.06, 2.21, 18.38], [-1.05, 6.88, 18.99], [-1.06, 3.96, 19.58], [3.18, 1.0, 20.13], [1.06, 5.67, 20.72], [1.06, 2.77, 21.35], [-1.06, 7.43, 21.78], [-1.06, 4.52, 22.59], [3.18, 1.62, 23.01], [1.06, 6.32, 23.53], [5.29, 3.06, 2.0], [5.29, 5.94, 2.32], [7.4, 1.36, 3.3], [3.17, 4.32, 3.71], [3.17, 7.18, 4.42], [5.28, 2.5, 4.98], [5.28, 5.44, 5.52], [7.4, 0.74, 6.19], [7.4, 3.67, 6.72], [3.15, 6.62, 7.26], [5.28, 1.96, 7.9], [5.29, 4.81, 8.51], [7.39, 0.13, 8.96], [7.4, 3.07, 9.78], [3.17, 5.92, 10.2], [5.33, 1.27, 10.68], [5.29, 4.29, 11.71], [5.25, 7.29, 11.67], [3.17, 5.88, 13.16], [7.41, 2.98, 13.52], [5.23, 7.55, 14.45], [5.29, 4.62, 14.82], [5.31, 1.7, 15.21], [3.18, 6.28, 16.11], [7.41, 3.35, 16.54], [7.41, 0.47, 17.25], [5.3, 5.14, 17.8], [5.3, 2.2, 18.36], [3.17, 6.89, 18.99], [3.18, 3.96, 19.58], [7.41, 1.0, 20.12], [5.3, 5.68, 20.7], [5.29, 2.78, 21.34], [3.17, 7.43, 21.78], [3.18, 4.51, 22.59], [7.41, 1.62, 23.01], [5.29, 6.32, 23.52], [9.52, 3.06, 2.0], [9.52, 5.93, 2.31], [11.64, 1.37, 3.3], [7.41, 4.33, 3.72], [7.41, 7.18, 4.41], [9.52, 2.5, 4.98], [9.52, 5.44, 5.52], [11.65, 0.75, 6.16], [11.65, 3.68, 6.73], [7.41, 6.58, 7.2], [9.51, 1.95, 7.86], [9.52, 4.82, 8.53], [11.71, 0.15, 8.93], [11.68, 3.0, 9.76], [7.41, 6.02, 10.16], [9.47, 1.24, 10.63], [9.53, 4.27, 11.77], [9.58, 7.28, 11.68], [7.41, 5.82, 13.14], [11.6, 2.94, 13.55], [9.59, 7.51, 14.47], [9.54, 4.61, 14.83], [9.51, 1.7, 15.27], [7.41, 6.31, 16.05], [11.62, 3.38, 16.61], [11.61, 0.45, 17.26], [9.52, 5.14, 17.8], [9.52, 2.2, 18.37], [7.41, 6.91, 18.96], [7.41, 3.94, 19.57], [11.64, 1.0, 20.13], [9.52, 5.67, 20.71], [9.52, 2.78, 21.34], [7.41, 7.42, 21.79], [7.41, 4.51, 22.6], [11.64, 1.63, 23.01], [9.52, 6.32, 23.52], [3.17, 3.09, 2.0], [-1.06, 5.98, 2.5], [1.06, 1.37, 3.28], [1.06, 4.29, 3.74], [1.05, 7.2, 4.39], [3.17, 2.54, 5.0], [-1.06, 5.43, 5.54], [1.06, 0.76, 6.15], [1.05, 3.68, 6.74], [1.05, 6.58, 7.26], [3.16, 1.95, 7.94], [-1.06, 4.82, 8.48], [1.05, 0.08, 8.94], [1.05, 3.13, 9.74], [1.05, 5.98, 10.22], [3.26, 1.34, 10.79], [-1.06, 4.24, 11.66], [-1.05, 7.28, 11.78], [1.06, 5.81, 13.17], [1.11, 2.95, 13.53], [-1.04, 7.49, 14.44], [-1.05, 4.59, 14.87], [3.2, 1.68, 15.38], [1.06, 6.3, 16.09], [1.07, 3.41, 16.62], [1.06, 0.45, 17.22], [-1.06, 5.12, 17.83], [3.18, 2.21, 18.38], [1.06, 6.88, 18.97], [1.06, 3.94, 19.56], [1.06, 1.03, 20.12], [-1.06, 5.66, 20.74], [3.18, 2.78, 21.3], [1.06, 7.45, 21.86], [1.06, 4.47, 22.57], [1.06, 1.61, 23.04], [7.4, 3.1, 2.0], [3.17, 5.98, 2.5], [5.29, 1.37, 3.28], [5.29, 4.28, 3.72], [5.29, 7.19, 4.38], [7.4, 2.54, 4.99], [3.17, 5.42, 5.53], [5.28, 0.76, 6.15], [5.28, 3.68, 6.71], [5.28, 6.57, 7.26], [7.4, 1.95, 7.92], [3.16, 4.82, 8.48], [5.27, 0.14, 9.03], [5.28, 3.12, 9.76], [5.28, 5.96, 10.17], [7.4, 1.37, 10.8], [3.18, 4.28, 11.65], [3.16, 7.26, 11.75], [5.3, 5.84, 13.15], [5.31, 2.89, 13.44], [3.16, 7.49, 14.45], [3.18, 4.57, 14.84], [7.41, 1.67, 15.35], [5.3, 6.31, 16.1], [5.3, 3.38, 16.57], [5.3, 0.46, 17.21], [3.19, 5.11, 17.83], [7.41, 2.22, 18.37], [5.29, 6.88, 18.98], [5.3, 3.94, 19.55], [5.29, 1.04, 20.11], [3.18, 5.66, 20.74], [7.41, 2.79, 21.3], [5.29, 7.45, 21.86], [5.29, 4.47, 22.57], [5.29, 1.61, 23.03], [11.64, 3.1, 2.0], [7.41, 5.98, 2.5], [9.52, 1.37, 3.28], [9.52, 4.29, 3.73], [9.52, 7.2, 4.4], [11.64, 2.54, 5.0], [7.4, 5.4, 5.5], [9.52, 0.75, 6.13], [9.52, 3.69, 6.72], [9.52, 6.58, 7.29], [11.64, 1.95, 7.9], [7.4, 4.82, 8.46], [9.5, 0.13, 8.99], [9.52, 3.12, 9.75], [9.52, 5.97, 10.21], [11.81, 1.14, 12.93], [7.41, 4.28, 11.63], [7.42, 7.22, 11.66], [9.53, 5.83, 13.17], [9.51, 2.92, 13.49], [7.42, 7.54, 14.39], [7.41, 4.56, 14.82], [11.63, 1.69, 15.49], [9.52, 6.31, 16.09], [9.52, 3.38, 16.59], [9.52, 0.45, 17.21], [7.41, 5.12, 17.8], [11.64, 2.21, 18.39], [9.53, 6.88, 18.97], [9.52, 3.94, 19.55], [9.52, 1.04, 20.11], [7.41, 5.67, 20.72], [11.64, 2.78, 21.31], [9.52, 7.45, 21.86], [9.52, 4.47, 22.57], [9.52, 1.61, 23.03], [-1.21, 1.27, 10.53]], "top_of_the_easiest_route_A": [[3.17, 1.77, 0.35], [-1.06, 4.66, 0.65], [1.06, 0.19, 1.71], [1.06, 3.33, 24.52], [1.06, 0.33, 24.52], [7.41, 1.77, 0.35], [3.17, 4.66, 0.65], [5.29, 0.19, 1.71], [5.29, 3.33, 24.52], [5.29, 0.33, 24.52], [11.64, 1.77, 0.35], [7.41, 4.66, 0.65], [9.52, 0.19, 1.71], [9.52, 3.33, 24.52], [9.52, 0.33, 24.52], [1.06, 1.81, 0.38], [1.06, 4.76, 0.58], [3.17, 0.18, 1.67], [-1.06, 6.21, 23.64], [3.17, 3.3, 24.41], [3.17, 0.32, 24.59], [5.29, 1.81, 0.38], [5.29, 4.76, 0.58], [7.41, 0.18, 1.67], [3.17, 6.21, 23.64], [7.41, 3.3, 24.41], [7.41, 0.32, 24.59], [9.52, 1.81, 0.38], [9.52, 4.76, 0.58], [11.64, 0.18, 1.67], [7.41, 6.21, 23.64], [11.64, 3.3, 24.41], [11.64, 0.32, 24.59], [1.06, 3.06, 2.0], [1.06, 5.94, 2.31], [3.18, 1.38, 3.3], [-1.06, 4.33, 3.72], [-1.06, 7.2, 4.43], [1.06, 2.52, 4.99], [1.06, 5.47, 5.52], [3.17, 0.78, 6.19], [3.17, 3.7, 6.75], [-1.05, 6.65, 7.3], [1.06, 1.94, 7.95], [1.06, 4.88, 8.52], [3.13, 0.2, 8.96], [3.17, 3.07, 9.76], [-1.06, 5.97, 10.25], [0.98, 1.54, 11.34], [1.09, 4.46, 11.55], [1.06, 7.33, 11.74], [-1.05, 5.9, 13.16], [3.34, 3.05, 13.45], [1.05, 7.48, 14.49], [1.03, 4.64, 14.87], [1.01, 1.72, 14.79], [-1.07, 6.28, 16.11], [3.14, 3.3, 16.52], [3.16, 0.44, 17.24], [1.06, 5.12, 17.8], [1.06, 2.17, 18.31], [-1.06, 6.87, 18.99], [-1.05, 3.93, 19.56], [3.17, 0.98, 20.12], [1.06, 5.66, 20.71], [1.06, 2.76, 21.33], [-1.06, 7.42, 21.78], [-1.06, 4.51, 22.59], [3.17, 1.62, 23.0], [1.06, 6.32, 23.52], [5.29, 3.06, 2.0], [5.29, 5.94, 2.31], [7.41, 1.37, 3.3], [3.17, 4.33, 3.72], [3.18, 7.2, 4.43], [5.29, 2.52, 4.98], [5.29, 5.47, 5.53], [7.41, 0.77, 6.19], [7.41, 3.7, 6.74], [3.17, 6.65, 7.29], [5.29, 1.98, 7.89], [5.29, 4.85, 8.52], [7.41, 0.18, 8.98], [7.4, 3.1, 9.76], [3.2, 5.99, 10.22], [5.32, 1.3, 10.69], [5.32, 4.38, 11.66], [5.32, 7.37, 11.77], [3.19, 5.92, 13.17], [7.4, 2.94, 13.5], [5.32, 7.54, 14.45], [5.31, 4.61, 14.83], [5.32, 1.66, 15.25], [3.18, 6.26, 16.1], [7.4, 3.32, 16.55], [7.4, 0.44, 17.22], [5.29, 5.1, 17.81], [5.28, 2.18, 18.35], [3.17, 6.88, 18.98], [3.17, 3.93, 19.55], [7.4, 0.98, 20.12], [5.29, 5.65, 20.7], [5.28, 2.76, 21.33], [3.17, 7.42, 21.78], [3.17, 4.51, 22.59], [7.4, 1.61, 23.0], [5.29, 6.32, 23.52], [9.52, 3.06, 2.0], [9.52, 5.93, 2.31], [11.64, 1.38, 3.3], [7.41, 4.34, 3.71], [7.41, 7.2, 4.43], [9.53, 2.52, 4.98], [9.52, 5.47, 5.53], [11.65, 0.78, 6.18], [11.65, 3.71, 6.73], [7.41, 6.62, 7.23], [9.53, 1.98, 7.88], [9.52, 4.86, 8.53], [11.69, 0.18, 8.95], [11.66, 3.09, 9.75], [7.4, 6.03, 10.15], [9.51, 1.3, 10.67], [9.5, 4.36, 11.67], [9.51, 7.32, 11.7], [7.41, 5.85, 13.16], [11.47, 3.0, 13.36], [9.51, 7.48, 14.51], [9.53, 4.58, 14.82], [9.49, 1.63, 15.33], [7.41, 6.27, 16.14], [11.67, 3.31, 16.55], [11.65, 0.42, 17.25], [9.53, 5.11, 17.79], [9.53, 2.19, 18.36], [7.41, 6.85, 19.02], [7.41, 3.93, 19.57], [11.64, 0.98, 20.12], [9.52, 5.65, 20.71], [9.52, 2.76, 21.34], [7.41, 7.42, 21.79], [7.41, 4.51, 22.59], [11.64, 1.62, 23.01], [9.52, 6.32, 23.52], [3.18, 3.1, 2.0], [-1.06, 5.99, 2.51], [1.06, 1.38, 3.29], [1.06, 4.31, 3.74], [1.06, 7.22, 4.4], [3.17, 2.56, 5.0], [-1.05, 5.45, 5.54], [1.06, 0.78, 6.15], [1.06, 3.71, 6.74], [1.06, 6.6, 7.29], [3.17, 1.98, 7.93], [-1.05, 4.86, 8.49], [1.06, 0.15, 9.0], [1.06, 3.11, 9.82], [1.06, 6.04, 10.23], [3.19, 1.35, 10.72], [-0.52, 1.28, 13.04], [-1.07, 7.33, 11.79], [1.07, 5.82, 13.17], [1.9, 1.95, 13.0], [-1.07, 7.48, 14.45], [-1.07, 4.56, 14.81], [3.17, 1.64, 15.38], [1.06, 6.28, 16.08], [1.06, 3.32, 16.52], [1.06, 0.39, 17.26], [-1.06, 5.08, 17.81], [3.17, 2.19, 18.36], [1.05, 6.86, 18.96], [1.06, 3.92, 19.54], [1.06, 1.02, 20.1], [-1.06, 5.65, 20.73], [3.17, 2.77, 21.3], [1.06, 7.44, 21.85], [1.06, 4.46, 22.57], [1.06, 1.6, 23.03], [7.41, 3.1, 2.0], [3.17, 5.99, 2.51], [5.29, 1.38, 3.28], [5.29, 4.3, 3.73], [5.29, 7.22, 4.39], [7.41, 2.56, 5.0], [3.17, 5.44, 5.54], [5.29, 0.78, 6.15], [5.29, 3.71, 6.72], [5.29, 6.6, 7.27], [7.41, 1.97, 7.93], [3.18, 4.86, 8.49], [5.28, 0.18, 9.04], [5.29, 3.16, 9.75], [5.3, 6.02, 10.22], [7.41, 1.42, 10.82], [3.2, 4.34, 11.64], [3.19, 7.34, 11.78], [5.3, 5.84, 13.17], [5.35, 2.9, 13.42], [3.19, 7.48, 14.46], [3.18, 4.57, 14.81], [7.41, 1.66, 15.34], [5.29, 6.28, 16.1], [5.28, 3.35, 16.57], [5.28, 0.44, 17.2], [3.17, 5.08, 17.81], [7.4, 2.18, 18.36], [5.29, 6.85, 18.98], [5.29, 3.91, 19.55], [5.29, 1.02, 20.1], [3.17, 5.65, 20.73], [7.4, 2.76, 21.3], [5.29, 7.44, 21.86], [5.29, 4.46, 22.57], [5.29, 1.6, 23.03], [11.64, 3.1, 2.0], [7.41, 5.99, 2.5], [9.52, 1.38, 3.28], [9.52, 4.3, 3.73], [9.52, 7.22, 4.4], [11.64, 2.56, 5.0], [7.41, 5.43, 5.51], [9.52, 0.78, 6.14], [9.53, 3.72, 6.72], [9.52, 6.6, 7.28], [11.64, 1.98, 7.91], [7.41, 4.86, 8.46], [9.53, 0.18, 9.02], [9.52, 3.16, 9.74], [9.52, 6.02, 10.22], [11.61, 1.35, 10.62], [7.41, 4.32, 11.62], [7.43, 7.24, 11.73], [9.53, 5.84, 13.17], [9.49, 2.92, 13.46], [7.44, 7.38, 14.5], [7.41, 4.53, 14.82], [11.62, 1.64, 15.5], [9.52, 6.28, 16.09], [9.53, 3.36, 16.58], [9.52, 0.44, 17.2], [7.4, 5.07, 17.83], [11.64, 2.18, 18.37], [9.52, 6.86, 18.97], [9.52, 3.92, 19.55], [9.52, 1.02, 20.1], [7.4, 5.64, 20.75], [11.64, 2.77, 21.3], [9.52, 7.44, 21.85], [9.52, 4.46, 22.57], [9.52, 1.6, 23.03], [-1.07, 4.31, 11.65]]}, "notes_on_the_results": {"doubts": ["For the N interstitial, at the boundary: its highest hop along [2-30] moves 4 atoms at once, by 7.7 Å in all, in a cell only 9.9 Å wide, so its barrier may depend on that width."]}, "run_times": ["search for forms and paths on the learned potential PET-MAD, 2 runs (129 to 253 atoms): 46 to 18,799 s each on 16 vCPUs (AMD EPYC).", "force constants on the learned potential PET-MAD, from which DFT's optimiser starts, 22 runs (129 to 253 atoms): 42 to 179 s each on 8 vCPUs (AMD EPYC, AMD EPYC 9755, Intel Xeon).", "r²SCAN relaxations of forms, paths and saddles in the DFT code, 5 runs (253 atoms): 841 to 2,213 s each on 16 vCPUs (AMD EPYC, Intel Xeon 6975P-C).", "search for forms and paths on the learned potential PET-MAD, 21 runs (129 to 253 atoms): 2 to 7,383 s each on 8 vCPUs (AMD EPYC, Intel Xeon).", "r²SCAN relaxations of forms, paths and saddles in the DFT code, 26 runs (129 to 253 atoms): 20 to 178 s each on one H100.", "r²SCAN single point, with a search for lower electronic states, in the DFT code, 20 runs (129 to 253 atoms): 29 to 164 s each on one H100.", "PBEsol stresses of the perfect crystal, for its lattice, in the DFT code (2 atoms): 5 s on 16 vCPUs (AMD EPYC).", "PBEsol single point, with a search for lower electronic states, in the DFT code, 8 runs (129 to 253 atoms): 19 to 47 s each on one H100.", "RPBE stresses of the perfect crystal, for its lattice, in the DFT code (2 atoms): 5 s on 16 vCPUs (AMD EPYC).", "RPBE single point, with a search for lower electronic states, in the DFT code, 8 runs (129 to 253 atoms): 18 to 43 s each on one H100.", "r²SCAN relaxations of forms, paths and saddles in the DFT code, 9 runs (129 atoms): 230 to 3,890 s each on 8 vCPUs (Intel Xeon).", "r²SCAN single point, with a search for lower electronic states, in the DFT code (128 atoms): 316 s on 16 vCPUs (AMD EPYC).", "PBEsol single point, with a search for lower electronic states, in the DFT code (128 atoms): 151 s on 16 vCPUs (AMD EPYC).", "RPBE single point, with a search for lower electronic states, in the DFT code (128 atoms): 141 s on 16 vCPUs (AMD EPYC)."]}